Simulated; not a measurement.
{"formula": "Zr2RhGa2", "space_group": "P4/mbm", "property": "orbital make-up of the electronic states", "method": {"name": "r²SCAN, with Löwdin's projections of the states", "program": "our DFT code", "known_error": "In our tests on 61 crystals, our DFT code and VASP agreed within 0.05 eV on a centre and 1 point on a share nine times in ten, but another choice of orbitals often changes a share by 10 to 60% of itself, and typically moves a centre by 0.1 eV, or by 0.3 for an early metal's d and 0.7 for a metal's p."}, "notes": ["Our DFT code projects the states on free atoms' orbitals, made orthogonal by Löwdin's method, and our own script averages over energy, so counts and shares are approximate.", "A shell's centre is the mean energy of the middle 80% of its filled states, over all its element's atoms, and its marks are the means around their 10% and 90% points. Its count includes its share of the bonds, so a formally empty shell has one too.", "Energies are from the Fermi level, and states are counted down to −12 eV, or −17 for Zr 4d, Ga 4s and Ga 4p. A shell may have gaps between its marks, so its centre is a mean and needn't be a level. Weight in a distant band can pull a mark far out, and the centre too.", "Densities of states are of both spins, and are converged to about 5%, except beside narrow peaks and in dips. Those at the Fermi level are averaged over about 0.1 eV, so beside a steep edge they take in its tail.", "The rest of the states lies in shells that aren't named, such as most elements' outer s, or in no orbital, as between the atoms. Most metals' empty p shells aren't projected on, so their neighbours' counts and shares take in part of that weight."], "structure": {"cell": {"a": 6.608, "c": 4.035}, "sites": [["Zr", "4g", 0.1725, 0.6725, 0], ["Rh", "2b", 0, 0, 0.5], ["Ga", "4h", 0.366, 0.866, 0.5]], "relaxed_in": "r²SCAN", "starting_structure": "a calculated one from the Alexandria database"}, "values": {"filled_shells": {"Zr 4d": {"electrons_per_atom": 3.0, "centre_eV": -2.04, "lower_mark_eV": -5.6, "upper_mark_eV": -0.4}, "Rh 4d": {"electrons_per_atom": 8.3, "centre_eV": -2.44, "lower_mark_eV": -3.9, "upper_mark_eV": -1.1}, "Ga 4s": {"electrons_per_atom": 1.1, "centre_eV": -6.95, "lower_mark_eV": -8.8, "upper_mark_eV": -3.3}, "Ga 4p": {"electrons_per_atom": 2.4, "centre_eV": -2.67, "lower_mark_eV": -6.0, "upper_mark_eV": -0.8}}, "states_at_the_fermi_level_per_eV_per_atom": 0.51, "mean_states_per_eV_per_atom_in_ranges_from_the_fermi_level": {"−1.5 to 0 eV": 0.75, "−0.3 to 0 eV": 0.46, "0 to 0.3 eV": 0.54, "0 to 1.5 eV": 0.57}, "shares_at_the_fermi_level_percent": {"Zr 4d": 59, "Rh 4d": 18, "Ga 4p": 14, "Ga 4s": 1, "the rest": 8}, "states_at_the_fermi_level_per_eV_per_atom_of_its_element": {"Zr 4d": 0.75, "Rh 4d": 0.45, "Ga 4s": 0.018, "Ga 4p": 0.17}}, "ground_state": {"method": "r²SCAN", "program": "our DFT code", "energy_above_hull_meV_per_atom": 39, "magnetic_order": "none"}, "notes_on_the_results": {"notes": ["Within 1.5 eV of the Fermi level the density of states, per eV and atom and averaged over about 0.1 eV, is highest (1.21) at the lower end of that range. Within 1.5 eV of the Fermi level it is lowest (0.42) at +0.75 eV."]}, "run_times": {"this_property": ["Our DFT code, r²SCAN single point with density of states (10 atoms, 324 k-points, 1,600-point k-mesh for the density of states): 17 s on 16 vCPUs (AMD EPYC)."]}}